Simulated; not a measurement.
{"formula": "RbKNpBr6", "space_group": "P-31c", "property": "magnetic ground state among collinear orders", "method": {"name": "r²SCAN+rVV10", "program": "dft", "known_error": "On compounds of Ce, Yb and the actinides in our tests, it told rightly whether a magnet has a net moment or is an antiferromagnet in 29 of 41, and gave moments to 30 of 43 that have no magnetic order."}, "notes": ["The moments are spins alone, and a site's is that within a sphere whose radius is about 0.4 of its atom's shortest bond.", "The values with spin–orbit coupling rest on a further run, with no atom moved and the spins started along c. All the others leave it out. A small change in an actinide's spin doesn't show that the coupling matters little.", "A partly filled 5f shell has several states in r²SCAN, and a calculation can end in one that is up to 0.1 eV per atom above the lowest, with another gap and another ranking of the magnetic orders.", "The moments on neptunium are the spins alone, without the orbital moment, which opposes the spin and is usually as large or larger. The real moments on neptunium, and their order, may be quite different, or they may vanish.", "r²SCAN puts the filled 5f levels of neptunium too high and the empty ones too low, so the real gap may be much wider than r²SCAN's, as it was by 1.5 to 2 eV in our tests of three dioxides.", "With spin–orbit coupling a gap in r²SCAN+rVV10 is usually too narrow, so it needn't be nearer the real one than the gap without."], "caution": "Some of these results are doubtful; see the notes after them.", "structure": {"cell": {"a": 8.015, "c": 12.945}, "sites": [["Rb", "2b", 0, 0, 0], ["K", "2c", "1/3", "2/3", 0.25], ["Np", "2d", "2/3", "1/3", 0.25], ["Br", "12i", 0.0462, 0.3898, 0.6269]], "relaxed_in": "r²SCAN+rVV10", "starting_structure": "a calculated one from the Alexandria database"}, "values": {"magnetic_order": "ferromagnetic", "kind_of_order_is_decided_in_this_method": false, "net_moment_μB_per_formula_unit": 3.0, "magnetisation_T": 0.097, "site_moments_μB": {"Np": 2.97}, "with_spin_orbit": {"sizes_of_spin_moments_μB": {"Np": 2.82}, "net_spin_moment_μB_per_formula_unit": 2.88}, "without_it_on_the_same_k_points": {"sizes_of_spin_moments_μB": {"Np": 2.97}, "net_spin_moment_μB_per_formula_unit": 3.0}}, "ground_state": {"method": "r²SCAN+rVV10", "program": "dft", "energy_above_hull_meV_per_atom": 50}, "notes_on_the_results": {"notes": ["The magnetic order is undecided, since the lowest states are too close to rank with confidence. One of them has opposed spins and no net moment, and the values are for another. The spins lie 8.0 Å or more apart and hardly couple, so they would be paramagnetic at all but the lowest temperatures.", "This is the lowest state found from six collinear starts. The gap depends on the order: in r²SCAN+rVV10 and on the same k-points, another state, with opposed spins and no net moment, has a gap that is 0.10 eV wider."]}}